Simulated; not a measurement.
{"property": "adsorption energy", "adsorbate": "AlMe2(OiPr)", "adsorbate_name": "isopropoxodimethylaluminium", "adsorbate_formula": "C5H13AlO", "surface": "bare Cu(100)", "series": ["Adsorption of compounds of Al on bare Cu(100), changing the ligands"], "definition": "The energy of the slab with one adsorbate, less those of the relaxed clean slab and the free adsorbate, so that a negative one means binding. It has no zero-point, thermal or spin–orbit term.", "method": "Plane-wave PAW DFT, with a dipole correction and Gaussian smearing of 0.2 eV, extrapolated to none. r²SCAN+rVV10 relaxed the slabs at a cutoff of 570 eV with a shifted 2×2 mesh, and their energies are single points with a shifted 4×4 mesh. rev-vdW-DF2 and vdW-DF2 each relaxed the lowest structure and its references again, with no search of its own (so a looser form may be lower in it) and with the slab scaled to its own lattice, at 510 eV (570 for vdW-DF2). The free adsorbate is in a box, at Γ with 0.01 eV of smearing, relaxed from a conformer that the learned potential OrbMol chose. The DFT code's cutoffs are the middle of a smooth edge, and its single points have its search for lower electronic states. The slab's runs have no spin.", "slab": "The slab was cut from the bulk crystal, with 4 atomic layers. The lowest 2 are held at the bulk's places. Its cell has 64 Cu, and one adsorbate on one side, which is 0.99 per nm².", "search": "The learned potential PET-MAD with D3 and another learned potential proposed poses from 240 starts and 48 further moves. DFT took a few steps in 10 trials, and went on to relax 4. The search was for the whole molecule, and didn't look for its reactions, whose products may lie much lower. Starts were put in contact, so a barrier may lie between the gas and a structure here.", "known_errors": "Against 16 measured energies of NH₃ and small organic molecules on Cu, Ag, Au and Pt, r²SCAN+rVV10 failed our check. It missed them by 0.22 eV on average (31% of their mean), always binding too strongly, and changes between like cases by 0.22 eV (42%). The other methods' errors in the energies were 11% in rev-vdW-DF2, 34% in vdW-DF2 and 55% in RPBE (4 cases). None of those adsorbates had Al. Against the RPA on its own structures, on Cu, Ru, Mo and TiN, r²SCAN+rVV10 bound molecules more strongly by 0.42 eV on average (44%, in 38 cases), and atoms and radicals by 0.45 eV (12%, in 17). rev-vdW-DF2 did so by 21% and 13%. In 70 random cases, two searches that were at least as thorough as this one differed by over 0.05 eV in five (by up to 1.2 eV, or about 50%), and in a sixth only one of them found a minimum with the molecule whole. So a lower structure is missed in a few per cent or more. In 25 cases, 1.3 to 2 times the area moved the energy by 0.02 eV on average (1%), and 0.19 at most. On ten metallic faces two more held layers moved CO's and O's energies by 0.06 eV on average (2%), and by 0.13 at most.", "notes": ["The energies count from a single molecule, but its vapour can be largely dimers or larger clusters, from which it would bind less strongly."], "adsorption_energy_eV": {"r²SCAN+rVV10": -1.84, "rev-vdW-DF2": -1.4, "vdW-DF2": -0.8}, "agreement": "The 3 functionals agree on the sign. They span 1.04 eV, or 57% of r²SCAN+rVV10's value.", "log10_of_the_desorption_rate_per_s": {"about": "Only an estimate, which takes the binding energy for the barrier. Its prefactor of 1e16 per second is assumed, and could be off by two or three powers of ten. Each 0.1 eV of error in the energy is about another, and r²SCAN+rVV10 mostly binds too strongly, so the true rate is probably higher, and may lie outside the range. A reaction may come first.", "150 °C": {"r²SCAN+rVV10": -6, "range_over_the_functionals": [-6, 6]}, "300 °C": {"r²SCAN+rVV10": 0, "range_over_the_functionals": [0, 9]}}, "in_r²SCAN+rVV10": {"geometry": {"about": "A bond here is a distance within 0.4 Å of the sum of two covalent radii, or 0.3 Å with H.", "binding": "Its Al is bonded to 2 Cu of the surface; its O is bonded to 2 Cu of the surface; 1 of its C is bonded to 1 Cu of the surface.", "bonds_to_the_surface": {"adsorbate Al (which had bonds to 2 C and 1 O) to surface Cu": {"ang": [2.5, 2.54], "bond_index_ICOBI": [0.36, 0.2]}, "adsorbate O (which had bonds to 1 C and 1 Al) to surface Cu": {"ang": [2.12, 2.17], "bond_index_ICOBI": [0.12, 0.1]}, "adsorbate C (which had bonds to 1 Al and 3 H) to surface Cu": {"ang": [2.38], "bond_index_ICOBI": [0.07]}}, "height_of_its_lowest_O_over_the_outermost_Cu_ang": 1.78, "its_most_changed_bonds_free_and_adsorbed_ang": {"Al–O": [[1.698, 1.821]], "Al–C": [[1.949, 2.021], [1.94, 1.962]], "C–O": [[1.416, 1.45]]}, "largest_move_in_the_slab_but_for_H_ang": {"Cu": 0.15}, "shortest_distance_to_its_periodic_images_ang": 4.61}, "parts_of_the_energy_eV": {"straining_the_slab": 0.12, "straining_the_adsorbate": 1.05, "between_its_periodic_images_without_the_slab": -0.01, "joining_the_two_in_those_shapes": -3.0}, "rVV10's_term_within_the_whole_eV": -0.67, "bader_charges_e": {"net_on_the_adsorbate's_atoms": 0.06, "at_its_closest_bonds_before_and_after": {"adsorbate Al (which had bonds to 2 C and 1 O)": [2.4, 2.34], "adsorbate O (which had bonds to 1 C and 1 Al)": [-1.43, -1.35], "adsorbate C (which had bonds to 1 Al and 3 H)": [-0.75, -0.72], "surface Cu": [-0.02, -0.38]}}, "dipole_of_the_free_adsorbate_debye": 0.88, "work_function_clean_and_covered_eV": [4.66, 3.98], "d_band_centre_of_the_clean_site_from_the_fermi_level_eV": {"Cu": -2.5}, "other_relaxed_structures": [{"binding": "Its Al is bonded to 2 Cu of the surface; its O is bonded to 2 Cu of the surface.", "closest_bonds": ["adsorbate Al (which had bonds to 2 C and 1 O) to surface Cu, 2.59 Å", "adsorbate Al (which had bonds to 2 C and 1 O) to surface Cu, 2.60 Å"], "energy_from_the_same_zero_eV": -1.84}, {"binding": "Its Al is bonded to 2 Cu of the surface; its O is bonded to 2 Cu of the surface.", "closest_bonds": ["adsorbate Al (which had bonds to 2 C and 1 O) to surface Cu, 2.56 Å", "adsorbate Al (which had bonds to 2 C and 1 O) to surface Cu, 2.57 Å"], "energy_from_the_same_zero_eV": -1.8}], "structure": {"about": "In Å, from the slab's nearest atom, with z along the outward normal.", "cell_ang": [[10.07, 0.0, 0.0], [0.0, 10.07, 0.0], [0.0, 0.0, 29.0]], "adsorbate": ["Al 1.52 -1.81 1.98", "C 2.87 -2.27 3.33", "H 2.52 -2.05 4.34", "H 3.81 -1.75 3.17", "H 3.09 -3.35 3.29", "C -0.25 -2.68 2.41", "H 0.04 -3.59 2.96", "H -1.12 -2.98 1.80", "H -0.67 -1.95 3.12", "C 2.54 1.28 3.31", "C 1.21 1.08 2.62", "C 0.05 0.88 3.57", "O 1.28 -0.03 1.69", "H 2.52 2.19 3.91", "H 3.34 1.38 2.57", "H 2.77 0.43 3.97", "H 1.01 1.97 1.99", "H -0.87 0.72 3.02", "H 0.23 0.03 4.23", "H -0.07 1.77 4.20"], "nearest_atoms_of_the_slab": ["Cu 0.00 0.00 0.00", "Cu 0.08 -2.61 0.05", "Cu 2.61 -0.04 -0.01", "Cu 0.04 2.51 -0.12", "Cu -2.50 -2.55 -0.11", "Cu 2.60 -2.58 -0.13", "Cu 2.59 2.52 -0.12", "Cu 0.06 -5.11 -0.11", "Cu -2.46 -5.08 -0.10", "Cu 5.09 2.48 -0.09", "Cu 5.11 -0.04 -0.10", "Cu -2.49 -0.04 -0.10", "Cu 5.09 -2.55 -0.10", "Cu -1.19 -3.80 -1.81", "Cu 1.29 -1.29 -1.79", "Cu 1.32 1.21 -1.81", "Cu 2.57 -5.07 -0.11"]}}, "as_the_other_functionals_relaxed_it": {"rev-vdW-DF2": {"lattice_longer_by_percent": 1.3, "binding": "Its Al is bonded to 2 Cu of the surface; its O is bonded to 2 Cu of the surface.", "bond_from_its_Al_to_Cu_ang": 2.63}, "vdW-DF2": {"lattice_longer_by_percent": 5.4, "binding": "Its Al is bonded to 2 Cu of the surface; its O is bonded to 2 Cu of the surface.", "bond_from_its_Al_to_Cu_ang": 2.77}}, "orbital_levels_from_the_vacuum_eV": {"about": "An empty level within 1.2 eV of the vacuum is left out.", "r²SCAN+rVV10": {"free_adsorbate": {"highest_filled": -6.43}}}, "runs_below": "They are those on the slab with its adsorbate, and any that ran out of memory. The references' had like inputs, and are left out with their warnings. The first steps were stopped after six on purpose, which the DFT code can call a failure.", "run_times": ["run in the DFT code that needed more memory: 39 s on 8 vCPUs (AMD EPYC).", "relaxations with a learned potential, and not DFT (84 atoms): 30 s on one shared H100.", "search for poses with the learned potential PET-MAD-S 1.6.0 and D3 (84 atoms): 994 s on 16 vCPUs (AMD EPYC).", "r²SCAN+rVV10 first steps from several poses in the DFT code, 3 runs (84 atoms): 898 to 2,746 s each on 8 vCPUs (Intel Xeon).", "r²SCAN+rVV10 relaxation, 4 runs (84 atoms): 133 to 1,652 s each on 8 vCPUs (Intel Xeon).", "r²SCAN+rVV10 single point, 4 runs (84 atoms): 569 to 920 s each on 16 vCPUs (AMD EPYC, Intel Xeon).", "rev-vdW-DF2 relaxation (84 atoms): 1,344 s on 8 vCPUs (Intel Xeon).", "rev-vdW-DF2 single point (84 atoms): 94 s on 16 vCPUs (AMD EPYC).", "vdW-DF2 relaxation (84 atoms): 1,351 s on 8 vCPUs (Intel Xeon).", "vdW-DF2 single point (84 atoms): 407 s on 16 vCPUs (Intel Xeon)."]}